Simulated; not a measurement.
{"formula": "Sc3BSe6", "space_group": "Cmc2_1", "property": "relaxed structure and formation energy", "method": {"name": "r²SCAN", "program": "dft", "known_error": "On compounds other than oxides and halides in our tests, it missed measured formation enthalpies by 0.06 eV per atom and volumes by 1.6% on average. Its competing phases and elements may have used any of our builds. Put on one zero, their energies agreed within 0.13 meV per atom in nine of ten, but about one magnetic run in fifty ended in another state."}, "notes": ["A learned potential took the relaxation's first steps, and DFT finished it. No distortion of lower symmetry was looked for, except any that an order of spins or orbitals brings, so the crystal may be unstable against one.", "The hull is built from a list of measured and predicted phases of these elements, in the same method. Most of those were relaxed by a learned potential and then loosely by DFT, which in a few left the potential's cell as it was.", "In our tests the cohesive energies of 22 transition metals missed by 0.4 eV per atom on average, and a compound carries its elements' errors in proportion.", "A label such as Sc1 counts that element's sites, in the structure's order.", "Our list of phases has no other structure of this formula, so none was compared.", "The gap in r²SCAN is typically 20 to 30% too narrow, by our tests."], "values": {"formation_energy_eV_per_atom": -1.408, "energy_above_hull_meV_per_atom": 122, "cohesive_energy_eV_per_atom": 4.75, "band_gap_eV": 1.34, "gap_is_direct": false, "least_direct_gap_eV": 1.35, "density_g_per_cm3": 4.75, "volume_Å3_per_atom": 21.67, "magnetic_order": "none", "dimensions_of_bonding": 3, "is_polar": true, "nearest_neighbours_Å": {"B–Se": 2.06, "Sc–Se": 2.65}, "neighbours": {"Sc1": "7 Se (2 at 2.69, 4 at 2.74 and 1 at 3.30 Å)", "Sc2": "7 Se at 2.65 to 2.96 Å", "B": "4 Se (1 at 2.06, 2 at 2.08 and 1 at 2.09 Å)", "Se1": "1 B at 2.06 Å and 3 Sc (2 at 2.76 and 1 at 3.30 Å)", "Se2": "1 B at 2.09 Å and 4 Sc (2 at 2.88 and 2 at 2.96 Å)", "Se3": "1 B at 2.08 Å and 3 Sc (1 at 2.74, 1 at 2.77 and 1 at 2.90 Å)", "Se4": "4 Sc at 2.65 to 2.74 Å"}, "shortest_distances_of_other_pairs_Å": {"Sc–B": 3.44, "Sc–Sc": 3.85}, "lowest_mixture_of_other_formulas": [{"formula": "Sc2Se3", "space_group": "Fddd", "share_of_atoms": 0.75, "formation_energy_eV_per_atom": -1.97, "structure_is_from": "the Materials Project"}, {"formula": "BSe2", "space_group": "P2_1/c", "share_of_atoms": 0.15, "formation_energy_eV_per_atom": -0.194, "structure_is_from": "the Materials Project"}, {"formula": "BSe", "space_group": "C2/m", "share_of_atoms": 0.1, "formation_energy_eV_per_atom": -0.238, "structure_is_from": "our own calculations"}], "energy_above_that_mixture_meV_per_atom": 122}, "structure": {"cell": {"a": 10.582, "b": 13.106, "c": 6.249}, "sites": [["Sc", "4a", 0, 0.0942, 0], ["Sc", "8b", 0.1818, 0.4011, 0.1162], ["B", "4a", 0, 0.3003, 0.6602], ["Se", "4a", 0, 0.2899, 0.3312], ["Se", "4a", 0, 0.4479, 0.7885], ["Se", "8b", 0.1554, 0.2353, 0.8133], ["Se", "8b", 0.1643, 0.0381, 0.306]], "relaxed_in": "r²SCAN", "before_relaxation": {"source": "a calculated one from the Alexandria database", "space_group": "Cmc2_1", "cell": {"a": 10.621, "b": 13.147, "c": 6.278}, "sites": [["Sc", "4a", 0, 0.0948, 0], ["Sc", "8b", 0.1813, 0.4016, 0.1164], ["B", "4a", 0, 0.3005, 0.6583], ["Se", "4a", 0, 0.289, 0.3294], ["Se", "4a", 0, 0.4485, 0.7859], ["Se", "8b", 0.1555, 0.2363, 0.8128], ["Se", "8b", 0.164, 0.0377, 0.3064]]}}, "notes_on_the_results": {"notes": ["Through its 7 Se, Sc1 shares edges with 8 Sc and 1 B, and corners with 2 Sc and 1 B. Through its 7 Se, Sc2 shares a face with 1 Sc, edges with 5 Sc and 1 B, and corners with 5 Sc and 3 B. Through its 4 Se, B shares edges with 3 Sc, and corners with 7 Sc.", "The formation energy is relative to hcp Sc (ferromagnetic in r²SCAN, unlike the real metal; the moments lower that metal by about 40 meV per Sc atom), α-rhombohedral B and trigonal Se.", "No moments survive from a start with parallel spins.", "The band gap is indirect, from a point near k = (0, 0.5, 0) to a point near k = (0, 1, 0.07). At their nearest, the two edges' k-points lie 0.25 Å⁻¹ apart. The least direct gap lies at the zone-boundary point k = (0, 1, 0). Here k is in the reciprocal axes of the conventional cell."]}, "run_times": {"relaxation_and_ground_state": ["The learned potential PET-MAD, first guess at the structure, which DFT may not use (20 atoms): 11 s on 4 vCPUs (AMD EPYC).", "r²SCAN single point, 2 runs (20 atoms): 28 s (24 k-points, spin-polarised) and 37 s (90 k-points) on 4 vCPUs (AMD EPYC).", "r²SCAN relaxation (20 atoms, 24 k-points, 6 steps): 12 s on 16 vCPUs (AMD EPYC).", "r²SCAN single point with band energies (20 atoms, 24 k-points, bands at 50 k-points): 23 s on 16 vCPUs (AMD EPYC).", "r²SCAN single point with band energies (20 atoms, 24 k-points, bands at 11 k-points): 25 s on 4 vCPUs (AMD EPYC).", "Together these used 16 vCPU-minutes."]}}